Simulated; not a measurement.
{"formula": "Fe2Si", "space_group": "P-3m1", "property": "dilute substitutional solute", "of": {"solute": "Ga"}, "method": {"name": "r²SCAN supercell, relaxed in a fixed cell and corrected for its strain", "program": "dft", "known_error": "In pure non-magnetic metals, plain r²SCAN missed 22 measured heats of solution by 0.13 eV on average and up to 0.5, 32 changes of volume by 0.6 Å³ and up to 3.8, with transition metals' the worst, and 18 bindings with a vacancy by 0.07 eV and up to 0.2, and all three heats at saturation were 0.3 to 0.7 eV too high; no compound was checked; no magnet was checked in this functional."}, "notes": ["One atom of Ga took the place of one of Fe or Si in an antiferromagnetic supercell of 84 atoms that repeats every 10.3 Å, and the atoms were relaxed in the fixed cell. Each of four unlike sites was calculated.", "An element's sites are numbered in the order in which the structure lists them.", "The remaining notes are on the crystal's structure and ground state.", "r²SCAN puts the magnetic metals Cr, Fe and Co too low in energy beside many of their compounds, so one that has been made can seem unstable, most of all where that element is among its competing phases.", "r²SCAN can give a metal moments that are too large, or that the real one lacks, and can choose the wrong order."], "structure": {"cell": {"a": 3.898, "c": 4.813}, "sites": [["Fe", "1a", 0, 0, 0], ["Fe", "1b", 0, 0, 0.5], ["Fe", "2d", "1/3", "2/3", 0.1789], ["Si", "2d", "1/3", "2/3", 0.6797]], "relaxed_in": "r²SCAN", "starting_structure": "a calculated one from the Materials Project"}, "values": {"replaces": "Fe", "site": ["Fe", "1a", 0, 0, 0], "heat_of_solution_from_its_element_eV": 0.54, "chemical_potential_of_the_replaced_atom_for_that_heat_from_its_element_eV": -0.16, "heat_of_solution_at_saturation_eV": 0.62, "change_of_volume_Å3_per_solute_atom": 0.2}, "ground_state": {"method": "r²SCAN", "program": "dft", "energy_above_hull_meV_per_atom": 28, "magnetic_order": "antiferromagnetic"}, "notes_on_the_results": {"notes": ["Its heat of solution on Fe1 is 0.54 eV, counted from α-Ga (space group Cmce). By these energies the host lies above a mixture of other phases, and so can't grow in equilibrium. The conditions that those would set stand in for its growth, with a chemical potential, counted from the element at 0 K, of −0.16 eV for Fe. The heat would be 0.61 eV on Si, 1.30 eV on Fe2 and 1.65 eV on Fe3. At saturation the heat on Fe1 is 0.62 eV, with chemical potentials, counted from the elements at 0 K, of −0.08 eV for Ga and −0.16 eV for Fe, in equilibrium with solid Fe₃Si from our own calculations, solid FeSi from the Materials Project and solid FeGa₃ from the Materials Project. That heat depends on how stable solid Fe₃Si really is, for which only a predicted structure was used. The higher the heat at saturation, the less dissolves. The host lies 28 meV per atom above its competing phases of other formulas, and is taken as level with them for the chemical potentials, which is a convention: setting them by the host and some of those phases could move a heat by many times that much.", "With the Ga on Fe1, relaxing moves the nearest atoms: 8 Fe by 0.01 Å outwards; 6 Si by 0.02 Å outwards. The Ga stays on the site, and as nearest neighbours has 8 Fe at 2.42 Å and 6 Si at 2.75 Å. By the cell's stress and the host's bulk modulus, each atom of Ga would hardly change the crystal's volume, by 0.2 Å³. The Ga itself has next to no moment. The cell has a net moment of 4.60 μB.", "On Si the Ga would change the volume by +2.8 Å³, and has 11 Fe at 2.39 to 2.72 Å and 3 Si at 2.85 Å. On Fe2 it would change the volume by +8.1 Å³, and has 8 Fe at 2.40 to 2.70 Å and 6 Si at 2.54 Å. On Fe3 it would change the volume by +7.2 Å³, and has 9 Fe at 2.44 to 2.80 Å and 5 Si at 2.50 to 2.60 Å.", "No site between the atoms was calculated. Each cell was relaxed again after the Ga had been pushed 0.3 Å off its place, so that no symmetry could hold it. That gained no more than 0.02 eV. A lower form may still have been missed. Zero-point motion and the entropy of vibrations are left out."]}, "run_times": {"this_property": ["Choice of a supercell: 2 s on 16 vCPUs (AMD EPYC).", "r²SCAN single point (12 atoms, 1,260 k-points, spin-polarised): 83 s on 16 vCPUs (AMD EPYC).", "r²SCAN single point, 3 runs (spin-polarised): from 97 s (12 atoms, 1,260 k-points) to 8.8 min (84 atoms, 180 k-points) on 16 vCPUs (AMD EPYC), summing to 12 min.", "r²SCAN single point, 3 runs (84 atoms, 180 k-points, spin-polarised): 11 to 23 min each on 32 vCPUs (Intel Xeon), summing to 47 min.", "r²SCAN relaxation in a fixed cell, 12 runs (84 atoms, 3×3×3 k-mesh, spin-polarised): from 2.5 min (4 steps) to 10 min (7 steps) on 16 vCPUs (AMD EPYC), summing to 70 min.", "Together these used 47 vCPU-hours.", "Its runs, timed or not, include those on the perfect crystal, but not any shared ones behind its elements' energies and its competing phases."]}}